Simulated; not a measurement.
{"formula": "Zr6AuIn", "space_group": "P4/mmm", "property": "orbital make-up of the electronic states", "method": {"name": "r²SCAN, with Löwdin's projections of the states", "program": "our DFT code", "known_error": "In our tests on 61 crystals, our DFT code and VASP agreed within 0.05 eV on a centre and 1 point on a share nine times in ten, but another choice of orbitals often changes a share by 10 to 60% of itself, and typically moves a centre by 0.1 eV, or by 0.3 for an early metal's d and 0.7 for a metal's p."}, "notes": ["Our DFT code projects the states on free atoms' orbitals, made orthogonal by Löwdin's method, and our own script averages over energy, so counts and shares are approximate.", "A shell's centre is the mean energy of the middle 80% of its filled states, over all its element's atoms, and its marks are the means around their 10% and 90% points. Its count includes its share of the bonds, so a formally empty shell has one too.", "Energies are from the Fermi level, and states are counted down to −12 eV, or −17 for Zr 4d, In 5s and In 5p. A shell may have gaps between its marks, so its centre is a mean and needn't be a level. Weight in a distant band can pull a mark far out, and the centre too.", "Densities of states are of both spins, and are converged to about 5%, except beside narrow peaks and in dips. Those at the Fermi level are averaged over about 0.1 eV, so beside a steep edge they take in its tail.", "The rest of the states lies in shells that aren't named, such as most elements' outer s, or in no orbital, as between the atoms. Most metals' empty p shells aren't projected on, so their neighbours' counts and shares take in part of that weight.", "These states are calculated without spin–orbit coupling, which would split Au 5d and In 5p."], "caution": "The crystal's structure or ground state is in some doubt; see the notes after the results.", "structure": {"cell": {"a": 4.415, "c": 8.852}, "sites": [["Zr", "1a", 0, 0, 0], ["Zr", "1b", 0, 0, 0.5], ["Zr", "4i", 0, 0.5, 0.2452], ["Au", "1c", 0.5, 0.5, 0], ["In", "1d", 0.5, 0.5, 0.5]], "relaxed_in": "r²SCAN", "starting_structure": "a calculated one from the Alexandria database"}, "values": {"filled_shells": {"Zr 4d": {"electrons_per_atom": 3.1, "centre_eV": -1.36, "lower_mark_eV": -4.0, "upper_mark_eV": -0.3}, "Au 5d": {"electrons_per_atom": 9.5, "centre_eV": -4.87, "lower_mark_eV": -5.1, "upper_mark_eV": -3.9}, "In 5s": {"electrons_per_atom": 1.1, "centre_eV": -6.18, "lower_mark_eV": -7.1, "upper_mark_eV": -4.0}, "In 5p": {"electrons_per_atom": 2.6, "centre_eV": -2.17, "lower_mark_eV": -3.8, "upper_mark_eV": -0.7}}, "states_at_the_fermi_level_per_eV_per_atom": 0.88, "mean_states_per_eV_per_atom_in_ranges_from_the_fermi_level": {"−1.5 to 0 eV": 1.13, "−0.3 to 0 eV": 1.14, "0 to 0.3 eV": 0.82, "0 to 1.5 eV": 0.97}, "shares_at_the_fermi_level_percent": {"Zr 4d": 83, "In 5p": 2, "Au 5d": 2, "the rest": 12}, "states_at_the_fermi_level_per_eV_per_atom_of_its_element": {"Zr 4d": 0.97, "Au 5d": 0.14, "In 5s": 0.013, "In 5p": 0.15}}, "ground_state": {"method": "r²SCAN", "program": "our DFT code", "energy_above_hull_meV_per_atom": 55, "magnetic_order": "none"}, "notes_on_the_results": {"notes": ["Within 1.5 eV of the Fermi level the density of states, per eV and atom and averaged over about 0.1 eV, is highest (1.60) at +0.80 eV. It stays above half of that from +0.48 to +1.13 eV. Within 1.5 eV of the Fermi level it is lowest (0.49) at the upper end of that range.", "The remaining notes are on the crystal's structure and ground state.", "Another structure of this formula, one from Alexandria in space group Pm-3, lies 54 meV per atom below the crystal."]}, "run_times": {"this_property": ["Our DFT code, r²SCAN single point with density of states (8 atoms, 256 k-points, 1,800-point k-mesh for the density of states): 12 s on 16 vCPUs (AMD EPYC)."]}}